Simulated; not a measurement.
{"series": "on several surfaces: Ru(dmbd)(CO)₃ dissociates at a C–H bond of one of the diene's methyls", "what_changes": "the surface", "about": "These values are gathered from the members' own records, and the series may have further members that aren't given here. A pair of members is compared in the methods that have both. The methods disagree on it if two put it in opposite orders, each by more than any stated margin, and it's otherwise too close to tell if one is within that margin. Signs are counted likewise. A percentage is null where the mean size is within the margin. Agreement between methods doesn't show that they're right.", "quantities": [{"quantity": "the barrier from the lowest earlier minimum on the surface to the saddle, in eV", "methods_and_checks": ["Plane-wave PAW DFT on slabs in the DFT code, with no zero-point terms. A learned potential proposed the structures, r²SCAN+rVV10 converged them, and any other method is a single point on those. This sort of step missed our check against measurements. Against 10 barriers from the gas to the dissociation of H₂, CH₄ and NH₃ on elemental metals, derived from experiments, r²SCAN+rVV10 was off by 0.34 eV on average (55% of their mean size), and too low in 9. Of 24 differences over 0.3 eV between those cases, r²SCAN+rVV10 had the right sign in 24, and was off by 0.26 eV (35%) on average. Most of the references are for a rigid face, where ours relaxes. That of H₂ on Ru is on the way in from the gas, where ours is a later saddle. No precursor was checked. RPBE has no dispersion term, so can put a state that dispersion binds, as it does a large adsorbed molecule, far too high. The methods' agreement is therefore also counted without it."], "members": [{"member": "Pt(111), with a quarter layer of O in fcc hollows (2×2)", "note": "Its own record lists a doubt.", "r²SCAN+rVV10": 1.39, "rev-vdW-DF2": 1.33, "RPBE": 1.46}, {"member": "Ru(0001), with a quarter layer of O in hcp hollows (2×2)", "note": "Its own record lists a doubt.", "r²SCAN+rVV10": 1.88, "rev-vdW-DF2": 1.78, "RPBE": 2.03}, {"member": "bare Pt(111)", "note": "Its own record lists a doubt. On a finer k-mesh, r²SCAN+rVV10 gives 0.73 eV. Its path starts with a bond already parted, so its barrier may be only a later part's.", "r²SCAN+rVV10": 0.75, "rev-vdW-DF2": 0.79, "RPBE": 1.06}, {"member": "bare Ru(0001)", "note": "Its own record lists a doubt.", "r²SCAN+rVV10": 1.46, "rev-vdW-DF2": 1.43, "RPBE": 1.71}], "agreement": {"margin": 0.03, "all methods but RPBE": {"on_each_member's_sign": {"agree": 4, "disagree": 0}, "on_each_pair's_order": {"agree": 6, "disagree": 0}}, "all methods": {"on_each_member's_sign": {"agree": 4, "disagree": 0}, "on_each_pair's_order": {"agree": 6, "disagree": 0}}, "rev-vdW-DF2 against r²SCAN+rVV10": {"on_each_member's_sign": {"agree": 4, "disagree": 0}, "on_each_pair's_order": {"agree": 6, "disagree": 0}, "mean_difference": -0.0375, "mean_absolute_difference_as_percent_of_the_mean_size": 4.2, "mean_absolute_difference_in_changes_between_members_as_percent_of_their_mean_size": 13.0}, "RPBE against r²SCAN+rVV10": {"on_each_member's_sign": {"agree": 4, "disagree": 0}, "on_each_pair's_order": {"agree": 6, "disagree": 0}, "mean_difference": 0.195, "mean_absolute_difference_as_percent_of_the_mean_size": 14.2, "mean_absolute_difference_in_changes_between_members_as_percent_of_their_mean_size": 23.7}}}, {"quantity": "the largest rise on the whole way from the reactants to the products, any desorption included, in eV", "methods_and_checks": ["Plane-wave PAW DFT on slabs in the DFT code, with no zero-point terms. A learned potential proposed the structures, r²SCAN+rVV10 converged them, and any other method is a single point on those. This sort of step missed our check against measurements. Against 10 barriers from the gas to the dissociation of H₂, CH₄ and NH₃ on elemental metals, derived from experiments, r²SCAN+rVV10 was off by 0.34 eV on average (55% of their mean size), and too low in 9. Of 24 differences over 0.3 eV between those cases, r²SCAN+rVV10 had the right sign in 24, and was off by 0.26 eV (35%) on average. Most of the references are for a rigid face, where ours relaxes. That of H₂ on Ru is on the way in from the gas, where ours is a later saddle. No precursor was checked. RPBE has no dispersion term, so can put a state that dispersion binds, as it does a large adsorbed molecule, far too high. The methods' agreement is therefore also counted without it."], "members": [{"member": "Pt(111), with a quarter layer of O in fcc hollows (2×2)", "note": "Its own record lists a doubt.", "r²SCAN+rVV10": 1.39, "rev-vdW-DF2": 1.33, "RPBE": 2.36}, {"member": "Ru(0001), with a quarter layer of O in hcp hollows (2×2)", "note": "Its own record lists a doubt.", "r²SCAN+rVV10": 1.88, "rev-vdW-DF2": 1.78, "RPBE": 2.03}, {"member": "bare Pt(111)", "note": "Its own record lists a doubt. On a finer k-mesh, r²SCAN+rVV10 gives 0.73 eV. Its path starts with a bond already parted, so its barrier may be only a later part's.", "r²SCAN+rVV10": 0.75, "rev-vdW-DF2": 0.79, "RPBE": 1.06}, {"member": "bare Ru(0001)", "note": "Its own record lists a doubt.", "r²SCAN+rVV10": 1.46, "rev-vdW-DF2": 1.43, "RPBE": 1.71}], "agreement": {"margin": 0.03, "all methods but RPBE": {"on_each_member's_sign": {"agree": 4, "disagree": 0}, "on_each_pair's_order": {"agree": 6, "disagree": 0}}, "all methods": {"on_each_member's_sign": {"agree": 4, "disagree": 0}, "on_each_pair's_order": {"agree": 4, "disagree": 2}}, "rev-vdW-DF2 against r²SCAN+rVV10": {"on_each_member's_sign": {"agree": 4, "disagree": 0}, "on_each_pair's_order": {"agree": 6, "disagree": 0}, "mean_difference": -0.0375, "mean_absolute_difference_as_percent_of_the_mean_size": 4.2, "mean_absolute_difference_in_changes_between_members_as_percent_of_their_mean_size": 13.0}, "RPBE against r²SCAN+rVV10": {"on_each_member's_sign": {"agree": 4, "disagree": 0}, "on_each_pair's_order": {"agree": 4, "disagree": 2}, "mean_difference": 0.42, "mean_absolute_difference_as_percent_of_the_mean_size": 30.7, "mean_absolute_difference_in_changes_between_members_as_percent_of_their_mean_size": 72.8}}}, {"quantity": "the saddle's energy from the gas, in eV", "methods_and_checks": ["Plane-wave PAW DFT on slabs in the DFT code, with no zero-point terms. A learned potential proposed the structures, r²SCAN+rVV10 converged them, and any other method is a single point on those. This sort of step missed our check against measurements. Against 10 barriers from the gas to the dissociation of H₂, CH₄ and NH₃ on elemental metals, derived from experiments, r²SCAN+rVV10 was off by 0.34 eV on average (55% of their mean size), and too low in 9. Of 24 differences over 0.3 eV between those cases, r²SCAN+rVV10 had the right sign in 24, and was off by 0.26 eV (35%) on average. Most of the references are for a rigid face, where ours relaxes. That of H₂ on Ru is on the way in from the gas, where ours is a later saddle. No precursor was checked. RPBE has no dispersion term, so can put a state that dispersion binds, as it does a large adsorbed molecule, far too high. The methods' agreement is therefore also counted without it."], "members": [{"member": "Pt(111), with a quarter layer of O in fcc hollows (2×2)", "note": "Its own record lists a doubt.", "r²SCAN+rVV10": -0.34, "rev-vdW-DF2": 0.11, "RPBE": 2.36}, {"member": "Ru(0001), with a quarter layer of O in hcp hollows (2×2)", "note": "Its own record lists a doubt.", "r²SCAN+rVV10": -1.85, "rev-vdW-DF2": -1.31, "RPBE": 1.76}, {"member": "bare Pt(111)", "note": "Its own record lists a doubt. On a finer k-mesh, r²SCAN+rVV10 gives -2.52 eV. Its path starts with a bond already parted, so its barrier may be only a later part's.", "r²SCAN+rVV10": -2.44, "rev-vdW-DF2": -1.73, "RPBE": 0.93}, {"member": "bare Ru(0001)", "note": "Its own record lists a doubt.", "r²SCAN+rVV10": -2.68, "rev-vdW-DF2": -2.06, "RPBE": 0.81}], "agreement": {"margin": 0.03, "all methods but RPBE": {"on_each_member's_sign": {"agree": 3, "disagree": 1}, "on_each_pair's_order": {"agree": 6, "disagree": 0}}, "all methods": {"on_each_member's_sign": {"agree": 0, "disagree": 4}, "on_each_pair's_order": {"agree": 6, "disagree": 0}}, "rev-vdW-DF2 against r²SCAN+rVV10": {"on_each_member's_sign": {"agree": 3, "disagree": 1}, "on_each_pair's_order": {"agree": 6, "disagree": 0}, "mean_difference": 0.58, "mean_absolute_difference_as_percent_of_the_mean_size": 31.7, "mean_absolute_difference_in_changes_between_members_as_percent_of_their_mean_size": 11.3}, "RPBE against r²SCAN+rVV10": {"on_each_member's_sign": {"agree": 0, "disagree": 4}, "on_each_pair's_order": {"agree": 6, "disagree": 0}, "mean_difference": 3.29, "mean_absolute_difference_as_percent_of_the_mean_size": 180.2, "mean_absolute_difference_in_changes_between_members_as_percent_of_their_mean_size": 37.5}}}, {"quantity": "the adsorption energy, in eV", "methods_and_checks": ["Plane-wave PAW DFT on slabs in the DFT code, with no zero-point terms. A learned potential proposed the structures, r²SCAN+rVV10 converged them, and any other method is a single point on those. This sort of step missed our check against measurements. Against 10 barriers from the gas to the dissociation of H₂, CH₄ and NH₃ on elemental metals, derived from experiments, r²SCAN+rVV10 was off by 0.34 eV on average (55% of their mean size), and too low in 9. Of 24 differences over 0.3 eV between those cases, r²SCAN+rVV10 had the right sign in 24, and was off by 0.26 eV (35%) on average. Most of the references are for a rigid face, where ours relaxes. That of H₂ on Ru is on the way in from the gas, where ours is a later saddle. No precursor was checked. RPBE has no dispersion term, so can put a state that dispersion binds, as it does a large adsorbed molecule, far too high. The methods' agreement is therefore also counted without it."], "members": [{"member": "Pt(111), with a quarter layer of O in fcc hollows (2×2)", "note": "Its own record lists a doubt.", "r²SCAN+rVV10": -1.73, "rev-vdW-DF2": -1.23, "RPBE": 0.91}, {"member": "Ru(0001), with a quarter layer of O in hcp hollows (2×2)", "note": "Its own record lists a doubt.", "r²SCAN+rVV10": -3.73, "rev-vdW-DF2": -3.09, "RPBE": -0.27}, {"member": "bare Pt(111)", "note": "Its own record lists a doubt. On a finer k-mesh, r²SCAN+rVV10 gives -3.25 eV. Its path starts with a bond already parted, so its barrier may be only a later part's.", "r²SCAN+rVV10": -3.19, "rev-vdW-DF2": -2.52, "RPBE": -0.13}, {"member": "bare Ru(0001)", "note": "Its own record lists a doubt.", "r²SCAN+rVV10": -4.14, "rev-vdW-DF2": -3.49, "RPBE": -0.9}], "agreement": {"margin": 0.03, "all methods but RPBE": {"on_each_member's_sign": {"agree": 4, "disagree": 0}, "on_each_pair's_order": {"agree": 6, "disagree": 0}}, "all methods": {"on_each_member's_sign": {"agree": 3, "disagree": 1}, "on_each_pair's_order": {"agree": 6, "disagree": 0}}, "rev-vdW-DF2 against r²SCAN+rVV10": {"on_each_member's_sign": {"agree": 4, "disagree": 0}, "on_each_pair's_order": {"agree": 6, "disagree": 0}, "mean_difference": 0.615, "mean_absolute_difference_as_percent_of_the_mean_size": 19.2, "mean_absolute_difference_in_changes_between_members_as_percent_of_their_mean_size": 6.7}, "RPBE against r²SCAN+rVV10": {"on_each_member's_sign": {"agree": 3, "disagree": 1}, "on_each_pair's_order": {"agree": 6, "disagree": 0}, "mean_difference": 3.1, "mean_absolute_difference_as_percent_of_the_mean_size": 97.0, "mean_absolute_difference_in_changes_between_members_as_percent_of_their_mean_size": 34.0}}}, {"quantity": "the reaction energy, in eV", "methods_and_checks": ["Plane-wave PAW DFT on slabs in the DFT code, with no zero-point terms. A learned potential proposed the structures, r²SCAN+rVV10 converged them, and any other method is a single point on those. This sort of step missed our check against measurements. Against 10 barriers from the gas to the dissociation of H₂, CH₄ and NH₃ on elemental metals, derived from experiments, r²SCAN+rVV10 was off by 0.34 eV on average (55% of their mean size), and too low in 9. Of 24 differences over 0.3 eV between those cases, r²SCAN+rVV10 had the right sign in 24, and was off by 0.26 eV (35%) on average. Most of the references are for a rigid face, where ours relaxes. That of H₂ on Ru is on the way in from the gas, where ours is a later saddle. No precursor was checked. RPBE has no dispersion term, so can put a state that dispersion binds, as it does a large adsorbed molecule, far too high. The methods' agreement is therefore also counted without it."], "members": [{"member": "Pt(111), with a quarter layer of O in fcc hollows (2×2)", "note": "Its own record lists a doubt.", "r²SCAN+rVV10": -1.65, "rev-vdW-DF2": -1.15, "RPBE": 1.42}, {"member": "Ru(0001), with a quarter layer of O in hcp hollows (2×2)", "note": "Its own record lists a doubt.", "r²SCAN+rVV10": -2.13, "rev-vdW-DF2": -1.57, "RPBE": 1.54}, {"member": "bare Pt(111)", "note": "Its own record lists a doubt. On a finer k-mesh, r²SCAN+rVV10 gives -3.49 eV. Its path starts with a bond already parted, so its barrier may be only a later part's.", "r²SCAN+rVV10": -3.39, "rev-vdW-DF2": -2.6, "RPBE": 0.1}, {"member": "bare Ru(0001)", "note": "Its value was withheld."}], "agreement": {"margin": 0.03, "all methods but RPBE": {"on_each_member's_sign": {"agree": 3, "disagree": 0}, "on_each_pair's_order": {"agree": 3, "disagree": 0}}, "all methods": {"on_each_member's_sign": {"agree": 0, "disagree": 3}, "on_each_pair's_order": {"agree": 2, "disagree": 1}}, "rev-vdW-DF2 against r²SCAN+rVV10": {"on_each_member's_sign": {"agree": 3, "disagree": 0}, "on_each_pair's_order": {"agree": 3, "disagree": 0}, "mean_difference": 0.617, "mean_absolute_difference_as_percent_of_the_mean_size": 25.8, "mean_absolute_difference_in_changes_between_members_as_percent_of_their_mean_size": 16.7}, "RPBE against r²SCAN+rVV10": {"on_each_member's_sign": {"agree": 0, "disagree": 3}, "on_each_pair's_order": {"agree": 2, "disagree": 1}, "mean_difference": 3.41, "mean_absolute_difference_as_percent_of_the_mean_size": 142.7, "mean_absolute_difference_in_changes_between_members_as_percent_of_their_mean_size": 34.5}}}]}